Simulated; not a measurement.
{"formula": "Cu2Sb", "space_group": "P4/nmm", "property": "phonon-limited electrical resistivity", "method": {"name": "Harmonic phonons and their coupling to the electrons by linear response in r²SCAN, without spin–orbit coupling, and then the Boltzmann equation, whose result our own script scales to the converged plasma energy", "program": "dft", "known_error": "In our tests it gave 0.35 to 1.6 times the measured resistivities of 37 compounds, and typically 0.85 times."}, "notes": ["The mesh of phonons stands for a supercell 12 Å wide. The electrons' smearing of 0.4 eV, with which the phonons were calculated, can hide a weak charge-density wave. For the sums over the Fermi surface, the phonons and their coupling were interpolated onto a much denser mesh.", "The resistivity that is given without an axis is the inverse of the conductivity's mean over directions, the mean free path is a mean too, and the plasma energy a root mean square.", "In our tests on 20 superconductors, λ in r²SCAN was typically 1.5 times the value inferred from experiment."], "structure": {"origin_choice": 2, "cell": {"a": 3.999, "c": 6.057}, "sites": [["Cu", "2a", 0.75, 0.25, 0], ["Cu", "2c", 0.25, 0.25, 0.2654], ["Sb", "2c", 0.25, 0.25, 0.7016]], "relaxed_in": "r²SCAN", "starting_structure": "a measured one from the Crystallography Open Database"}, "values": {"resistivity_300K_microohm_cm": 9.4, "resistivity_by_axis_300K_microohm_cm": {"a": 8.8, "c": 11}, "resistivity_rise_300K_percent_per_K": 0.35, "resistivity_77K_microohm_cm": 1.8, "resistivity_of_8nm_wire_along_best_of_three_axes_300K_microohm_cm": 22, "current_weighted_mean_free_path_300K_nm": 13, "drude_lifetime_300K_fs": 12, "electronic_thermal_conductivity_by_wiedemann_franz_300K_W_per_m_K": 78, "plasma_energy_eV": 6.5, "plasma_energy_by_axis_eV": {"a": 6.9, "c": 5.7}, "root_mean_square_fermi_speed_1e6_m_per_s": 0.99, "states_of_both_spins_at_fermi_level_per_eV_per_atom": 0.27, "electron_phonon_coupling_lambda": 0.32, "transport_electron_phonon_coupling": 0.34, "phonon_energy_below_which_half_of_the_transport_coupling_lies_meV": 12, "phonon_energy_below_which_half_of_the_resistivity_at_77K_lies_meV": 11}, "ground_state": {"method": "r²SCAN", "program": "dft", "energy_above_hull_meV_per_atom": 31, "magnetic_order": "none"}, "notes_on_the_results": {"notes": ["In μΩ cm, the resistivity is 1207 times the transport coupling, λ_tr, over the square of the plasma energy in eV, times 0.98 for how fully 300 K excites the phonons, and times 0.99 for the rest: the current favours the states that scatter least, and the bands change within kT of the Fermi level. The rise with temperature and the value at 77 K are by Ziman's formula, which at 77 K lay 10 to 80% above the full Boltzmann equation in our tests.", "The wire is a square one along a, the best of three directions at right angles, whose walls scatter every electron diffusely. Wires in other directions may differ: in our two tests on cubic metals, they gave up to 7% more in NiAl, and about twice as much in ReO₃.", "The mean free path isn't scaled to the converged plasma energy, and its convergence with the mesh for the Fermi surface wasn't checked. With an eighth of the points on the mesh for the Fermi surface, the resistivity comes out 1% lower, and the wire's differs by under 1%. The full mesh's density of states is within 3% of the converged one. The phonons' own mesh wasn't refined. At q = (0.5, 0, 0), q = (0.5, 0, 0.5), q = (0.5, 0.5, 0) and q = (0.5, 0.5, 0.5) in the reciprocal axes of the cell that is given, where a distortion would double the primitive cell, the phonons are merely interpolated, so an instability there could be missed."]}, "run_times": {"this_property": ["r²SCAN single point, 2 runs (6 atoms): 6 s (96 k-points) and 12 s (968 k-points) on 4 vCPUs (AMD EPYC).", "r²SCAN relaxation (6 atoms, 384 k-points, 3 steps): 11 s on 4 vCPUs (AMD EPYC).", "r²SCAN DFPT electron–phonon coupling with its ground state, Boltzmann resistivity and Eliashberg equations (6 atoms, 486 k-points, 18-point q-mesh, 9,216-point fine k- and q-mesh): 5.3 min on 60 vCPUs (Intel Xeon).", "Together these used 5.4 vCPU-hours."]}}